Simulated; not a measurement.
{"formula": "WMoS4", "space_group": "Cmm2", "property": "effective masses", "method": {"name": "r²SCAN+rVV10 without spin–orbit coupling or phonons, as the bare bands' conductivity masses, averaged over each edge's carriers at 300 K", "program": "Our DFT code and BoltzTraP2 26.3.1", "known_error": "In our tests against HSE06 with spin–orbit coupling, r²SCAN's mean masses were 8% off for the electrons of 12 semiconductors and 13% off for the holes of nine, which were mostly too light."}, "notes": ["The layers lie in the ac plane.", "A carrier's mass is the harmonic mean over directions.", "The distance to the next band is the least at one k-point, among the states within 0.1 eV of the edge.", "Spin–orbit coupling on its heavy atoms can change the masses markedly.", "Coordinates of k are in the reciprocal axes of the conventional cell."], "caution": "Some of these results are doubtful; see the notes after them.", "structure": {"cell": {"a": 3.179, "b": 12.644, "c": 5.488}, "sites": [["W", "2a", 0, 0, 0], ["Mo", "2b", 0, 0.5, 0.4978], ["S", "4e", 0, 0.1233, 0.3318], ["S", "4e", 0, 0.3769, 0.833]], "relaxed_in": "r²SCAN+rVV10", "starting_structure": "a calculated one from the Open Quantum Materials Database"}, "values": {"electron_mass_mₑ": 0.72, "electron_masses_by_direction_mₑ": {"along a": 0.67, "along c": 0.73, "along b": 0.78}, "electron_mass_within_layers_mₑ": 0.7, "electron_density_of_states_mass_mₑ": 1.3, "effective_density_of_conduction_states_at_300_K_per_cm3": 3.7e+19, "conduction_bottom_at": "near k = (0.19, 0, 0.5)", "distance_to_the_next_conduction_band_eV": 0.06, "hole_mass_mₑ": 0.77, "hole_masses_by_direction_mₑ": {"along a": 0.68, "along b": 0.78, "along c": 0.89}, "hole_mass_within_layers_mₑ": 0.77, "hole_density_of_states_mass_mₑ": 0.77, "effective_density_of_valence_states_at_300_K_per_cm3": 1.7e+19, "valence_top_at": "zone-boundary point k = (0, 1, 0)", "distance_to_the_next_valence_band_eV": 1.05}, "ground_state": {"method": "r²SCAN+rVV10", "program": "our DFT code", "energy_above_hull_meV_per_atom": 3, "magnetic_order": "none"}, "repeats": [{"of": "a calculation of effective masses", "report": ["Carrier masses, on the structure that our DFT code relaxed, by BoltzTraP2 on VASP's bands in r²SCAN+rVV10 without spin–orbit coupling, whose gap is 1.07 eV. They are averaged over the carriers in all of a band edge's valleys at 300 K, with one relaxation time. Below, k is in the reciprocal axes of the conventional cell.", "Electrons, whose edge lies at a point near k = (0.19, 0, 0.5): 0.67 mₑ along a, 0.74 along c and 0.77 along b, with a harmonic mean of 0.73. Within the layers the mass runs from 0.67 mₑ along a to 0.74 along c, with a harmonic mean of 0.70. Their density-of-states mass, with all bands and valleys, is 1.30 mₑ. At the edge's own wavevector, the next band lies 0.19 eV higher. Among the states within 0.1 eV of the edge, that vertical distance falls to about 0.08 eV.", "Holes, whose edge lies at the zone-boundary point k = (0, 1, 0): 0.68 mₑ along a, 0.78 along b and 0.89 along c, with a harmonic mean of 0.77. Within the layers the mass runs from 0.68 mₑ along a to 0.89 along c, with a harmonic mean of 0.77. Their density-of-states mass, with all bands and valleys, is 0.77 mₑ. At the edge's own wavevector, the next band lies 1.25 eV lower. Among the states within 0.1 eV of the edge, that vertical distance falls to about 1.05 eV.", "Each run chooses its own uniform k-mesh, which here has 480 points, so part of any difference from another run may be the mesh's."], "run_times": {"this_calculation": ["BoltzTraP2, band interpolation and Boltzmann transport (6 atoms, 3 bands, 600 irreducible k-points): 7 s on 4 vCPUs (AMD EPYC)."]}}], "notes_on_the_results": {"notes": ["HSE06 puts the conduction bottom near k = (0.34, 0, 0), so the electrons' masses may differ from these.", "The remaining notes are on the crystal's structure and ground state.", "At its size, the gap in r²SCAN+rVV10 is typically 20 to 40% too narrow, by our tests, and can be under half the real one."]}, "run_times": {"this_property": ["Our DFT code, r²SCAN+rVV10 single point with band energies, 2 runs (6 atoms, 120 k-points): 7 s (bands at 1 k-point) and 11 s (bands at 98 k-points) on 4 vCPUs (AMD EPYC).", "Our DFT code, r²SCAN+rVV10 single point with band energies, 4 runs (6 atoms, 120 k-points): from 7 s (bands at 289 k-points) to 10 s (bands at 320 k-points) on 16 vCPUs (AMD EPYC), summing to 32 s.", "BoltzTraP2, band interpolation and Boltzmann transport (6 atoms, 3 bands, 605 irreducible k-points): 6 s on 4 vCPUs (AMD EPYC).", "Together these used 10 vCPU-minutes."]}}